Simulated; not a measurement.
{"formula": "LuVO4", "space_group": "I4_1/amd", "property": "spin–orbit splittings at the band edges", "method": {"name": "r²SCAN with spin–orbit coupling", "program": "dft", "known_error": "In our tests on 11 semiconductors with no atom heavier than tellurium, r²SCAN's split-off energies were typically 5% under the measured ones (in Carrier and Wei, arXiv:cond-mat/0403409), while its gaps are usually too narrow, and its spin splittings have had only one test against measurement (Sakano et al., arXiv:1205.3005)."}, "notes": ["The bands, and so the gap, were made self-consistent with spin–orbit coupling, with no atom moved.", "The crystal has an inversion, which with time reversal keeps every level twofold, so no band's spins are split.", "r²SCAN puts lutetium's filled 4f level too high, so it may form the valence top here or mix into it, where a real crystal's doesn't.", "The remaining notes are on the crystal's structure and ground state.", "In our tests on thirteen oxides of pentavalent V, the gap in r²SCAN was from 13% narrower than the measured one to 30% wider, and more often wider."], "structure": {"origin_choice": 2, "cell": {"a": 7.017, "c": 6.214}, "sites": [["Lu", "4a", 0, 0.75, 0.125], ["V", "4b", 0, 0.25, 0.375], ["O", "16h", 0, 0.0632, 0.1995]], "relaxed_in": "r²SCAN", "starting_structure": "a measured one from the Crystallography Open Database"}, "values": {"r²SCAN_gap_without_the_coupling_eV": 3.32, "r²SCAN_gap_with_the_coupling_eV": 3.32, "valence_top_at": "Γ", "conduction_bottom_at": "Γ", "valence_spin_splitting_meV": 0, "valence_spin_splitting_coefficient_α_eV_Å": 0, "conduction_spin_splitting_meV": 0, "conduction_spin_splitting_coefficient_α_eV_Å": 0}, "measured": ["Measured: band gap 3.8 eV (single crystal).", "Measured: band gap 3.87 eV (luminescence excitation spectra)."], "ground_state": {"method": "r²SCAN", "program": "dft", "energy_above_hull_meV_per_atom": 0, "magnetic_order": "none"}, "notes_on_the_results": {"notes": ["Without the coupling, neither edge is a threefold level that lies clear of the other bands, so no split-off energy is given."]}, "run_times": {"this_property": ["r²SCAN+SOC single point with band energies (12 atoms, 4×4×4 k-mesh, with a search for the band edges): 64 s on 16 vCPUs (AMD EPYC)."]}}